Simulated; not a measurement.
{"formula": "NpNi2", "space_group": "Fd-3m", "property": "plasma frequency and Fermi velocity", "method": {"name": "r²SCAN", "program": "The DFT code and BoltzTraP2 26.3.1", "known_error": "In our tests on 28 metals, its plasma frequencies missed the measured ones by 13% in the median and were mostly too high, most of all in the magnets Fe and FeSn, at 1.7 and 2.6 times the measured."}, "notes": ["BoltzTraP2 interpolated the bands from 3481 irreducible k-points. The sums over the Fermi surface are at 300 K, without spin–orbit coupling, averaged over magnetic domains. The plasma frequency is Drude's, unscreened. All electrons are taken to have one mean free path λ, which isn't calculated. Correlations that make electrons heavier are left out.", "In reality an actinide's 5f bands are much changed by spin–orbit coupling and by correlation, which are left out, so these figures are only a rough guide wherever those bands reach the Fermi level.", "These are the figures of the magnetic order that is given, and can change much with that order.", "The remaining notes are on the crystal's structure and ground state.", "A partly filled 5f shell has several states in r²SCAN, and a calculation can end in one that is up to 0.1 eV per atom above the lowest, with another gap and another ranking of the magnetic orders. In our tests, r²SCAN's volumes for metals with moments on uranium, plutonium or americium ran from 6% too small to 15% too large.", "The ground state's moments on neptunium are the spins alone, without the orbital moments that spin–orbit coupling brings. The real moments on neptunium, and their order, may be quite different, and in many such metals they vanish.", "DFT can miss strong correlation in the 5f bands of neptunium, so the real states at the Fermi level may be quite different.", "r²SCAN can give a metal moments that are too large, or that the real one lacks, and can choose the wrong order."], "caution": "The crystal's structure or ground state is in some doubt; see the notes after the results.", "values": {"plasma_frequency_eV": 2.04, "rms_fermi_velocity_1e5_m_per_s": 2.26, "resistivity_times_mean_free_path_1e-16_ohm_m2": 31.5}, "structure": {"origin_choice": 2, "cell": {"a": 7.096}, "sites": [["Np", "8a", 0.125, 0.125, 0.125], ["Ni", "16d", 0.5, 0.5, 0.5]], "relaxed_in": "r²SCAN", "starting_structure": "a measured one from the Crystallography Open Database"}, "ground_state": {"method": "r²SCAN", "program": "dft", "energy_above_hull_meV_per_atom": 0, "magnetic_order": "antiferromagnetic"}, "notes_on_the_results": {"notes": ["On their own k-mesh, these sums have 0.47 states per eV and atom at the Fermi level.", "The remaining notes are on the crystal's structure and ground state.", "In its magnetic order, a distortion strains the crystal by up to 1.2% and shifts atoms by up to 0.02 Å, which is averaged out in the structure that is given."]}, "run_times": {"this_property": ["r²SCAN single point with band energies, 22 runs (12 atoms, 490 k-points, spin-polarised): from 58 s (bands at 80 k-points) to 3.3 min (bands at 348 k-points) on 16 vCPUs, summing to 35 min.", "BoltzTraP2, band interpolation and Boltzmann transport, 4 runs (12 atoms, 22 bands): from 5 s (80 irreducible k-points) to 17 s (1,330 irreducible k-points) on 4 vCPUs, summing to 35 s.", "BoltzTraP2, band interpolation and Boltzmann transport (12 atoms, 22 bands, 3,481 irreducible k-points): 65 s on 32 vCPUs (AMD EPYC).", "Together these used 9.8 vCPU-hours."]}}